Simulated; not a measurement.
{"formula": "BaCa(BO3)F", "space_group": "Cm", "property": "orbital make-up of the electronic states", "method": {"name": "r²SCAN, with Löwdin's projections of the states", "program": "our DFT code", "known_error": "In our tests on 61 crystals, our DFT code and VASP agreed within 0.05 eV on a centre and 1 point on a share nine times in ten, but another choice of orbitals often changes a share by 10 to 60% of itself, and typically moves a centre by 0.1 eV, or by 0.3 for an early metal's d and 0.7 for a metal's p."}, "notes": ["Our DFT code projects the states on free atoms' orbitals, made orthogonal by Löwdin's method, and our own script averages over energy, so counts and shares are approximate.", "A shell's centre is the mean energy of the middle 80% of its filled states, over all its element's atoms, and its marks are the means around their 10% and 90% points. Its count includes its share of the bonds, so a formally empty shell has one too.", "What a shell has below the lowest energy that is counted, as in the 2s bands of N, O and F, is left out, so its count can be short.", "Energies are from the valence-band top, and states are counted down to −12 eV, or −17 for Ba 5p. A shell may have gaps between its marks, so its centre is a mean and needn't be a level. Weight in a distant band can pull a mark far out, and the centre too.", "The shares of the highest filled and the lowest empty state are means over any states that are degenerate with them. Those within 0.3 eV can differ, since a flatter band nearby can outweigh that state.", "The empty d shells of Ba and Ca are projected on for the shares, and not for the counts.", "The d shells of Ba and Ca are wide enough to take in part of the neighbours' states, so their weight in the filled states can be too high.", "These states are calculated without spin–orbit coupling, which would split Ba 5p.", "The remaining notes are on the crystal's structure and ground state.", "The gap in r²SCAN is typically 20 to 30% too narrow, by our tests."], "caution": "Some of these results are doubtful; see the notes after them.", "values": {"filled_shells": {"Ba 5p": {"electrons_per_atom": 5.9, "centre_eV": -11.03, "lower_mark_eV": -11.3, "upper_mark_eV": -10.3}, "B 2p": {"electrons_per_atom": 1.1, "centre_eV": -3.9, "lower_mark_eV": -4.5, "upper_mark_eV": -3.2}, "O 2p": {"electrons_per_atom": 5.2, "centre_eV": -2.29, "lower_mark_eV": -4.9, "upper_mark_eV": -0.7}, "F 2p": {"electrons_per_atom": 5.8, "centre_eV": -3.85, "lower_mark_eV": -4.4, "upper_mark_eV": -3.3}}, "shares_within_0.3_eV_of_the_valence_band_top_percent": {"O 2p": 93, "Ba 5d": 4, "Ca 3d": 1, "the rest": 2}, "shares_within_0.3_eV_of_the_conduction_band_bottom_percent": {"Ba 5d": 24, "Ca 3d": 3, "O 2p": 2, "F 2p": 1, "the rest": 70}, "shares_of_the_highest_filled_state_percent": {"O 2p": 95, "Ba 5d": 2, "Ca 3d": 1, "the rest": 2}, "shares_of_the_lowest_empty_state_percent": {"Ba 5d": 21, "Ca 3d": 2, "O 2p": 1, "the rest": 75}}, "structure": {"cell": {"a": 8.765, "b": 15.895, "c": 4.416, "beta": 90.7}, "sites": [["Ba", "2a", 0, 0, 0], ["Ba", "4b", 0.0787, 0.3493, 0.9376], ["Ca", "2a", 0.3355, 0, 0.4915], ["Ca", "4b", 0.4087, 0.3056, 0.438], ["B", "2a", 0.7094, 0, 0.4642], ["B", "4b", 0.2192, 0.1629, 0.4529], ["O", "2a", 0.5911, 0, 0.6681], ["O", "4b", 0.1203, 0.0951, 0.4675], ["O", "4b", 0.1611, 0.244, 0.4469], ["O", "4b", 0.2696, 0.4252, 0.3634], ["O", "4b", 0.3756, 0.1508, 0.445], ["F", "2a", 0.3102, 0, 0.9904], ["F", "4b", 0.4001, 0.3069, 0.9365]], "relaxed_in": "r²SCAN", "starting_structure": "a calculated one from the Alexandria database"}, "ground_state": {"method": "r²SCAN", "program": "our DFT code", "energy_above_hull_meV_per_atom": 7, "magnetic_order": "none"}, "notes_on_the_results": {"notes": ["The highest energy at which Ba 5p holds most of the states is −10.71 eV, and the next band begins 4.95 eV above that.", "The rest of the states lies in shells that aren't named, such as most elements' outer s, or in no orbital, as between the atoms. At the conduction-band bottom it is so large that the named shells are a poor description. Most metals' empty p shells aren't projected on, so their neighbours' counts and shares take in part of that weight."]}, "run_times": {"this_property": ["Our DFT code, r²SCAN single point with density of states, 2 runs (21 atoms, 96 k-points, 832-point k-mesh for the density of states): 80 to 98 s each on 16 vCPUs (AMD EPYC).", "Of these, the runs added for the analysis of the shells (methods run: r²SCAN) used 26 vCPU-minutes.", "Of these, the runs added for the analysis of the band edges (methods run: r²SCAN) used 21 vCPU-minutes.", "A calculation may also rest on runs that weren't added for it."]}}